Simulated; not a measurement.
{"formula": "PdF2", "space_group": "P2_1/c", "property": "magnetic ground state among collinear orders", "method": {"name": "r²SCAN+rVV10", "program": "dft", "known_error": "On insulators without a U in our tests, it told rightly whether a magnet has a net moment or is an antiferromagnet in 124 of 135, missed measured ordered moments by 0.4 μB on average, and gave an order to 9 of 22 that really have none. Its competing phases and elements may have used any of our builds. Put on one zero, their energies agreed within 0.13 meV per atom in nine of ten, but about one magnetic run in fifty ended in another state."}, "caution": "Some of these results are doubtful; see the notes after them.", "values": {"magnetic_order": "none", "kind_of_order_is_decided_in_this_method": true, "net_moment_μB_per_formula_unit": 0.0}, "structure": {"cell": {"a": 4.103, "b": 3.761, "c": 5.624, "beta": 111.98}, "sites": [["Pd", "2a", 0, 0, 0], ["F", "4e", 0.272, 0.2358, 0.8178]], "relaxed_in": "r²SCAN+rVV10", "starting_structure": "a calculated one from the Open Quantum Materials Database"}, "ground_state": {"method": "r²SCAN+rVV10", "program": "dft", "energy_above_hull_meV_per_atom": 74}, "notes_on_the_results": {"notes": ["The crystal lies 74 meV per atom above another structure of this formula, a measured one (COD 1008246) in space group Pa-3.", "Another structure of this formula, a measured one (COD 2310524) in space group P4_2/mnm, lies 56 meV per atom below the crystal.", "No moments survive from a start with parallel spins.", "In our tests on compounds of Rh, Ir, Pd, Pt or Au with oxygen or a halogen, so narrow a gap in r²SCAN+rVV10 was typically 45 to 65% narrower than HSE06's, which may itself be too wide."]}}